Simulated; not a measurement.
{"material": "amorphous Sb₄₁Te₅₉", "nominal_atomic_percent": {"Sb": 41.0, "Te": 59.0}, "how_its_cells_were_made": "A learned potential (a NEP) cooled 6 melts of about 100 atoms (starting temperature 1200 K) at 2.1 K/ps, under 0.3 GPa, and another, PET-MAD, annealed them. VASP, in r²SCAN+rVV10 without spin, then relaxed each glass's atoms and volume at 0 K. The melts were cooled under a load, which was chosen to bring six trial glasses near their measured densities. So fast a quench leaves more disorder than a real glass has, and the composition may really crystallise or unmix.", "remarks": ["Some of these results are doubtful; see the notes after them."], "cells": 5, "density": {"method": "The volume that VASP's r²SCAN+rVV10 gave after the learned potential's quench.", "known_error": "It was about 4% under the measured density in 32 chalcogenide glasses and films.", "g_per_cm3": 5.85}, "thermal_conductivity": {"method": "Calculated by the harmonic theory of Allen and Feldman, in r²SCAN+rVV10 without spin, by our plane-wave PAW DFT code. That relaxed each cell's atoms again at its volume, to 0.003 eV/Å, and found its force constants by perturbation theory, at 300 eV and Γ. They were interpolated to 4×4×4 wavevectors, with the long-ranged forces of the Born charges. Those forces are left out in cells 2 and 3, where the filled and empty levels at that k-point, which may be a defect's, lie within 0.5 eV, and the levels there are smeared by 0.05 eV. A mode's diffusivity sums its couplings to the others by the heat flux, and we gave that sum's delta function a Gaussian's standard deviation of 0.25 to 0.26 meV, which is four spacings of the lower half of the modes. The modes have Bose–Einstein statistics, and the structure is frozen at every temperature. Anharmonicity, the long free paths of sound waves, any electrons' heat and a film's interfaces are left out.", "known_error": "It usually reads low, and it failed its check on changes. For about 35 chalcogenide glasses and films at room temperature, it gave a median of about 0.75 of the measured value, and 0.6 to 1.15 for eight in ten. Most bulk selenides read about 0.7, as did Ge₂Sb₂Te₅, the best-measured film, while one laboratory's films and two Te-rich glasses mostly read high. It followed the changes among bulk Ge–Ga–Se glasses, but among like tellurides it did worse than assuming none. Other temperatures are unchecked, and many such glasses soften or crystallise below 600 K.", "numerical_tests": "In tests on about ten chalcogenide cells, another k-point moved the value at 300 K by up to 4%, and the recommended 500 eV by about 1% at most. Leaving out the Born charges' forces lowered it by 2 to 6%. VASP's force constants, with our own sum, gave 7% more in one cell. Twice the atoms moved GeSe₂'s by −1 ± 3%.", "cautions": ["Some of these results are doubtful; see the notes after them."], "at_300_k_w_per_m_k": 0.161, "its_standard_error_over_the_cells": 0.004, "by_cell_at_300_k_w_per_m_k": {"1": 0.17, "2": 0.156, "3": 0.169, "4": 0.157, "5": 0.153}, "thermal_diffusivity_at_300_k_mm2_per_s": 0.141, "by_temperature_w_per_m_k": {"100 K": 0.15, "150 K": 0.157, "200 K": 0.159, "250 K": 0.16, "300 K": 0.161, "400 K": 0.161, "500 K": 0.162, "600 K": 0.162}, "notes_on_the_results": {"cautions": ["In cells 1, 3, 4 and 5, some interpolated modes away from Γ are imaginary, and are left out."]}}, "minimum_thermal_conductivity": {"method": "Cahill and Pohl's formula, for comparison, with the speeds of sound from Voigt's averages of VASP's r²SCAN+rVV10 elastic constants. For those a learned potential proposed how the ions follow a strain.", "known_error": "It reads high. For about 35 chalcogenides, the value at 300 K was a median 1.3 times the measured one, and 1.1 to 2.1 for eight in ten. Such cells' Young's moduli average about 14% under the measured ones, so the speeds are probably a little low.", "longitudinal_and_transverse_speeds_km_per_s": [2.16, 1.15], "at_300_k_w_per_m_k": 0.23, "at_high_temperature_w_per_m_k": 0.23}, "thermodynamics": {"method": "Our harmonic sums over the same r²SCAN+rVV10 modes of our DFT code, at constant volume.", "known_error": "They weren't checked against measurements. They leave out anharmonicity, expansion, the glass transition and the configurational entropy.", "heat_capacity_j_per_g_k": {"100 K": 0.169, "150 K": 0.184, "200 K": 0.191, "250 K": 0.193, "300 K": 0.195, "400 K": 0.197, "500 K": 0.198, "600 K": 0.198}, "vibrational_entropy_at_300_k_j_per_k_and_mole_of_atoms": 50.9, "zero_point_energy_mev_per_atom": 16.6}, "vibrations": {"method": "Our sums over the same harmonic r²SCAN+rVV10 modes and Allen–Feldman diffusivities of our DFT code, with the cells pooled. A participation ratio is 1 where all atoms share a mode's energy equally.", "known_error": "They weren't checked against measurements. In four cells of various glasses, VASP's wavenumbers agreed within about 5 cm⁻¹ (root mean square). So small a cell describes the lowest band poorly, and overstates a localised mode's participation ratio.", "columns": ["per cent of the modes", "their mean diffusivity in mm²/s", "per cent of the conductivity at 300 K", "their mean participation ratio at Γ", "per cent of the infrared intensity at Γ, by the Born charges of cells 1, 4 and 5"], "by_wavenumber_per_cm": {"0 to 20": [4.1, 0.492, 14.5, 0.45, 1.4], "20 to 40": [13.7, 0.271, 26.8, 0.52, 6.8], "40 to 60": [17.6, 0.188, 23.8, 0.52, 9.7], "60 to 80": [15.8, 0.131, 14.9, 0.45, 13.6], "80 to 100": [9.2, 0.083, 5.4, 0.28, 12.9], "100 to 120": [6.9, 0.06, 2.9, 0.18, 19.9], "120 to 140": [9.0, 0.066, 4.2, 0.25, 17.6], "140 to 160": [14.1, 0.055, 5.4, 0.29, 12.9], "160 to 180": [9.2, 0.032, 2.1, 0.19, 5.2], "180 to 200": [0.4, 0.002, 0.0, 0.04, 0.1]}}, "dielectric_response": {"method": "Perturbation theory in r²SCAN+rVV10 by our DFT code, on one shifted k-point, with the ions' part from the harmonic modes at Γ. One soft mode can dominate that part in a cell, so these are medians over cells 1, 4 and 5.", "known_error": "These weren't checked against measurements, and defect levels in a quenched cell's gap can inflate them. In 99 chalcogenide cells the electronic constant was a median 6% above that of a method in VASP, and the static one 9%. In cells 1, 4 and 5, the program warned that the k-points may be too few for this response.", "electronic_dielectric_constant": 19.8, "static_dielectric_constant": 49.2, "mean_born_charges_e": {"Sb": 3.05, "Te": -2.11}}, "notes_on_the_results": {"remarks": ["5 of the 6 melts showed Bragg peaks at first, and ended amorphous only when cooled again, faster.", "1 of the 6 melts ended with crystallites or stacked layers, and is left out."]}, "run_times": ["r²SCAN+rVV10 relaxation, perturbation theory with a field and Allen–Feldman sums in our DFT code, 3 runs (98 to 102 atoms): 3,271 to 3,727 s each on 16 vCPUs (AMD EPYC).", "r²SCAN+rVV10 relaxation, perturbation theory and Allen–Feldman sums in our DFT code, 2 runs (102 atoms): 3,383 to 4,480 s each on 16 vCPUs (AMD EPYC)."]}